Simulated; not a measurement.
{"material": "P4/mbm Nb₃B₂(100) on Pnma PtSi(101)", "family": "joints between two conductors", "design": {"substrate": "PtSi", "film": "Nb3B2", "fit": 1}, "method": "One abrupt interface between two stoichiometric slabs in vacuum, at 0 K, with the film strained to the substrate. Indices are on the axes of each space group's standard setting. Each crystal was relaxed beforehand in r²SCAN+rVV10 in VASP. The learned potential PET-MAD ranked its faces and endings, and with D3 chose the arrangement, and but for magnetic metals and some other magnets set the film's thinning and inner displacements and each slab's far face, which DFT holds as they are. r²SCAN+rVV10 in our DFT code (PAW, 480 eV, dipole correction) relaxed up to 6 Å on each side of the interface, and the same atoms of each slab alone, for up to three pairs of endings. The values are those of the pair with the highest work of separation less the cost of its two cuts, which is the potential's less what the bare slabs gain in DFT.", "check_against_measurements": {"summary": "The works were compared with published values for 30 pairs. The 6 pairs of solid elements, whose values rest on estimated surface energies, were 0.27 J/m² off (root mean square), but the 24 of a metal on a carbide, nitride or boride, mostly measured as liquid drops and then raised by 28% (the median by which the solid metals' calculated surface energies exceed their liquids' measured surface tensions), were 1.3 J/m² too high on average, and their differences hardly beat predicting none (1.15 against 1.26 J/m²). The work functions of 41 faces, nearly all of elements, were 0.31 eV off, and 0.11 eV too low on average. Works between other compounds, and the distance, are unchecked. About a fifth of the library was added after this comparison: most of its magnets, ordered alloys and semimetals, every crystal of over 24 atoms, and those with Pr, Nd or a noble gas.", "properties": {"work of separation": {"bar": "missed, with an error in a change of 1.18 J/m², against a bar of 0.45 and 1.44 for predicting no change", "least_change_taken_as_resolved": "1.45 J/m²"}, "contact potential": {"bar": "missed, with an error in a change of 0.41 eV, against a bar of 0.30 and 0.82 for predicting no change", "least_change_taken_as_resolved": "0.45 eV"}}}, "warnings": ["Nothing tests how far the two crystals would react in time, or whether this interface could be grown. Other faces, endings or oxygen contents can give very different values."], "caution": "Some of these results are doubtful; see the notes after them.", "substrate": {"formula": "PtSi", "space_group": "Pnma", "lattice_lengths_A": [5.611, 3.606, 5.932], "face": "(101)", "cells_in_the_ending": 1, "outer_planes_before_relaxing": "Pt₂Si, Si at 0.9 Å, Si at 1.7 Å, Pt₂Si at 2.5 Å", "on_the_relaxed_bare_face": "each element's outermost atom lies at a depth of 0.0 Å for Si and 0.4 Å for Pt", "bare_work_function_eV": 5.1}, "film": {"formula": "Nb3B2", "space_group": "P4/mbm", "lattice_lengths_A": [6.195, 6.195, 3.289], "face": "(100)", "cells_in_the_ending": 1, "outer_planes_before_relaxing": "Nb, B at 0.5 Å, Nb at 1.1 Å, B at 1.8 Å", "on_the_relaxed_bare_face": "each element's outermost atom lies at a depth of 0.0 Å for Nb and 0.5 Å for B", "note": "The lattice lengths are the unstrained crystal's, and the bare levels the strained film's.", "bare_work_function_eV": 3.91}, "fit": "6 cells of Nb₃B₂(100) on 4 of PtSi(101), with [012] along [1-1-1], in 117.8 Å² and 216 atoms; the film is strained by +0.4% and −4.0% in the plane and +0.8% along its normal", "values": {"work_of_separation_J_per_m2": 3.76, "shortest_distance_across_A": 2.07, "contact_potential_eV": -1.19}, "standard_errors": {}, "definitions": {"work_of_separation_J_per_m2": "The energy to part the interface into two relaxed slabs, with the film still strained.", "shortest_distance_across_A": "The shortest distance between an atom of the substrate and one of the film.", "contact_potential_eV": "The film's work function less the substrate's, on the bare faces that join."}, "search": ["the learned potential PET-MAD, with D3's dispersion, relaxed 48 placings of 3 pairs of endings, and has a work of separation of 3.91 J/m² for this one", "PtSi ends, before relaxing and in one cell of its face, in Pt₂Si, Si at 0.9 Å, Si at 1.7 Å, Pt₂Si at 2.5 Å", "Nb₃B₂ ends, before relaxing and in one cell of its face, in Nb, B at 0.5 Å, Nb at 1.1 Å, B at 1.8 Å"], "other_endings": ["in the same DFT with Nb₃B₂ ending in Nb, B at 0.7 Å, Nb at 1.1 Å, Nb at 2.0 Å, which ranks 0.35 J/m² behind: contact potential −1.67 eV and work of separation 3.82 J/m², with a bare work function of 3.43 eV for Nb₃B₂ and B–Si nearest across (its joined cell's furthest atom, of Si, moved 1.39 Å; less sure, for a rearranged joined cell and the start of a reaction or of mixing)", "in the same DFT with Nb₃B₂ ending in B, Nb at 0.5 Å, Nb at 1.3 Å, B at 1.8 Å, which ranks 0.41 J/m² behind: contact potential −0.61 eV and work of separation 3.74 J/m², with a bare work function of 4.49 eV for Nb₃B₂ and B–Pt nearest across (its joined cell's furthest atom, of Si, moved 0.83 Å)"], "bonding": "shortest distance across 2.07 Å (B–Si, the film's atom first); contacts within 1.17 times their covalent radii and 0.7 Å of both atoms' shortest: B–Si 1.7 per nm² at 2.07–2.23 Å, B–Pt 3.4 per nm² at 2.16–2.19 Å, Nb–Si 14.4 per nm² at 2.47–3.08 Å, Nb–Pt 10.2 per nm² at 2.71–3.21 Å", "structure": {"cell_A": [[3.606, 8.165, 0.0], [-10.818, 8.165, 0.0], [0.0, 0.0, 38.4]], "symbols": "Pt Pt Si Si Si Si Pt Pt Pt Pt Si Si Si Si Pt Pt Pt Pt Si Si Si Si Pt Pt Pt Pt Si Si Si Si Pt Pt Pt Pt Si Si Si Si Pt Pt Pt Pt Si Si Si Si Pt Pt Pt Pt Si Si Si Si Pt Pt Pt Pt Si Si Si Si Pt Pt Pt Pt Si Si Si Si Pt Pt Pt Pt Si Si Si Si Pt Pt Pt Pt Si Si Si Si Pt Pt Pt Pt Si Si Si Si Pt Pt Nb B Nb B Nb Nb B Nb B Nb Nb B Nb B Nb Nb B Nb B Nb Nb B Nb B Nb Nb B Nb B Nb Nb B Nb B Nb Nb B Nb B Nb Nb B Nb B Nb Nb B Nb B Nb Nb B Nb B Nb Nb B Nb B Nb Nb B Nb B Nb Nb B Nb B Nb Nb B Nb B Nb Nb B Nb B Nb Nb B Nb B Nb Nb B Nb B Nb Nb B Nb B Nb Nb B Nb B Nb Nb B Nb B Nb Nb B Nb B Nb Nb B Nb B Nb Nb B Nb B Nb", "substrate_atoms": 96, "positions_from_the_learned_potential_A": [[-4.51, 12.52, 7.52], [-6.31, 8.37, 7.55], [-6.31, 14.11, 7.42], [-6.31, 10.74, 8.08], [-4.51, 8.65, 8.99], [-4.5, 13.4, 9.66], [-4.51, 10.95, 9.92], [-6.3, 14.97, 9.95], [-4.5, 8.56, 11.44], [-6.32, 12.61, 11.5], [-6.31, 10.2, 11.62], [-6.31, 14.99, 12.32], [-4.51, 12.91, 13.09], [-4.45, 9.54, 13.78], [-8.15, 7.18, 13.88], [-6.27, 11.18, 13.96], [-4.59, 13.1, 15.42], [-6.31, 8.74, 15.47], [-6.39, 14.57, 15.97], [-6.23, 11.17, 16.39], [-4.41, 9.24, 17.04], [-6.93, 5.47, 18.51], [-4.22, 11.57, 17.62], [-5.66, 14.09, 18.23], [-4.51, 4.35, 7.52], [-2.71, 8.37, 7.55], [-6.31, 5.94, 7.42], [-2.71, 10.74, 8.08], [-0.9, 8.65, 8.99], [-4.5, 5.23, 9.66], [-0.91, 10.95, 9.92], [-6.3, 6.8, 9.95], [-0.9, 8.56, 11.44], [-2.71, 12.61, 11.5], [-2.7, 10.2, 11.62], [-6.31, 6.82, 12.32], [-4.51, 4.74, 13.09], [-0.86, 9.52, 13.82], [-4.51, 7.1, 13.92], [-2.66, 11.17, 13.96], [-4.5, 4.67, 15.5], [-2.64, 8.85, 15.5], [-6.3, 6.36, 15.79], [-2.03, 10.92, 16.69], [-1.37, 8.83, 19.02], [-4.51, 5.4, 17.79], [0.29, 10.17, 18.11], [-5.82, 7.53, 18.07], [-8.12, 12.52, 7.52], [-9.92, 8.37, 7.55], [0.9, 5.94, 7.42], [0.9, 2.58, 8.08], [-8.11, 8.65, 8.99], [-8.11, 13.4, 9.66], [-8.12, 10.95, 9.92], [0.91, 6.8, 9.95], [-8.11, 8.56, 11.44], [0.9, 4.45, 11.5], [-9.91, 10.2, 11.62], [0.9, 6.82, 12.32], [-8.11, 12.91, 13.09], [-8.1, 9.56, 13.77], [2.71, 7.07, 13.94], [0.9, 2.98, 13.94], [-8.16, 12.84, 15.53], [-10.09, 8.75, 15.59], [0.93, 6.45, 15.62], [0.88, 2.92, 16.38], [-8.14, 8.88, 17.03], [-8.12, 13.56, 18.1], [-8.08, 11.14, 17.9], [1.2, 7.43, 17.72], [-0.91, 4.35, 7.52], [0.9, 8.37, 7.55], [-2.71, 5.94, 7.42], [-2.71, 2.58, 8.08], [2.7, 8.65, 8.99], [-0.89, 5.23, 9.66], [-0.91, 2.79, 9.92], [-2.7, 6.8, 9.95], [2.71, 8.56, 11.44], [-2.71, 4.45, 11.5], [0.9, 10.2, 11.62], [-2.7, 6.82, 12.32], [-0.9, 4.74, 13.09], [-0.91, 1.35, 13.76], [-0.89, 7.11, 13.92], [-2.68, 3.05, 13.87], [-0.88, 4.74, 15.49], [0.95, 8.95, 15.4], [-2.72, 6.42, 15.62], [-2.62, 3.19, 16.27], [-0.7, 1.01, 17.78], [-0.93, 6.02, 17.6], [-0.72, 3.46, 18.07], [-2.91, 7.26, 17.87], [-1.51, 1.82, 30.98], [-1.82, 6.61, 30.47], [-0.86, 4.42, 30.18], [0.07, 2.33, 29.29], [-3.12, 5.48, 28.86], [-1.92, 2.76, 28.01], [-1.11, 4.99, 27.55], [0.35, 1.69, 26.89], [-0.59, 3.83, 26.25], [-2.79, 4.71, 25.8], [-1.58, 1.98, 24.9], [-1.8, 6.55, 24.45], [-0.86, 4.4, 23.81], [0.09, 2.27, 23.15], [-3.13, 5.47, 22.67], [-1.92, 2.72, 21.85], [-1.14, 4.99, 21.4], [0.36, 1.74, 20.31], [-0.6, 3.8, 20.27], [-2.73, 4.58, 19.64], [-9.33, 11.35, 30.98], [1.19, 7.97, 30.47], [2.14, 5.78, 30.18], [-7.75, 11.86, 29.29], [-0.12, 6.84, 28.86], [1.08, 4.12, 28.01], [1.9, 6.35, 27.55], [-7.46, 11.22, 26.89], [-8.4, 13.35, 26.25], [0.22, 6.07, 25.8], [1.42, 3.35, 24.9], [1.21, 7.91, 24.45], [2.16, 5.78, 23.82], [-7.71, 11.79, 23.15], [-0.12, 6.82, 22.7], [1.11, 4.09, 21.89], [1.89, 6.42, 21.44], [-7.46, 11.24, 20.51], [-8.37, 13.39, 20.31], [0.35, 5.81, 19.76], [-0.91, 8.62, 30.98], [-4.82, 5.25, 30.47], [-3.87, 3.06, 30.18], [0.67, 9.14, 29.29], [-2.52, 12.28, 28.86], [-1.32, 9.56, 28.01], [-4.11, 3.62, 27.55], [0.95, 8.5, 26.89], [0.01, 10.63, 26.25], [-2.19, 11.51, 25.8], [-0.98, 8.79, 24.9], [-4.8, 5.19, 24.44], [-3.86, 3.05, 23.79], [0.69, 9.06, 23.14], [-2.52, 12.29, 22.66], [-1.32, 9.54, 21.83], [-4.14, 3.69, 21.35], [0.92, 8.49, 20.52], [0.02, 10.65, 20.23], [-2.1, 11.4, 19.57], [-6.92, 5.9, 30.98], [-7.23, 10.69, 30.47], [-6.27, 8.5, 30.18], [-5.34, 6.41, 29.29], [-8.53, 9.56, 28.86], [-7.33, 6.84, 28.01], [-6.52, 9.07, 27.55], [-5.06, 5.78, 26.89], [-6.0, 7.91, 26.25], [-8.2, 8.79, 25.8], [-6.99, 6.07, 24.9], [-7.2, 10.63, 24.44], [-6.26, 8.5, 23.79], [-5.32, 6.35, 23.13], [-8.54, 9.57, 22.66], [-7.33, 6.82, 21.86], [-6.56, 9.14, 21.37], [-5.08, 5.82, 20.45], [-6.02, 7.94, 20.25], [-8.12, 8.6, 19.62], [-3.92, 7.26, 30.98], [-4.22, 12.06, 30.47], [-3.26, 9.86, 30.18], [-2.34, 7.78, 29.29], [-5.53, 10.92, 28.86], [-4.33, 8.2, 28.01], [-3.51, 10.43, 27.55], [-2.06, 7.14, 26.89], [-3.0, 9.27, 26.25], [-5.19, 10.15, 25.8], [-3.99, 7.43, 24.9], [-4.19, 11.99, 24.44], [-3.25, 9.86, 23.8], [-2.31, 7.7, 23.14], [-5.52, 10.93, 22.66], [-4.31, 8.2, 21.84], [-3.52, 10.5, 21.34], [-2.06, 7.08, 20.62], [-2.99, 9.29, 20.21], [-5.13, 9.97, 19.65], [-6.32, 12.71, 30.98], [-10.23, 9.33, 30.47], [-9.27, 7.14, 30.18], [-4.74, 13.22, 29.29], [2.89, 8.2, 28.86], [-6.73, 13.64, 28.01], [-9.52, 7.71, 27.55], [-4.46, 12.58, 26.89], [-5.4, 14.71, 26.25], [3.22, 7.43, 25.8], [-6.39, 12.87, 24.9], [-10.21, 9.27, 24.44], [-9.26, 7.15, 23.8], [-4.71, 13.15, 23.14], [2.89, 8.22, 22.68], [-6.72, 13.64, 21.89], [-9.54, 7.8, 21.38], [-4.5, 12.58, 20.53], [-5.43, 14.73, 20.29], [-7.55, 15.48, 19.72]], "relaxed_positions_A": [[-4.51, 12.52, 7.52], [-6.31, 8.37, 7.55], [-6.31, 14.11, 7.42], [-6.31, 10.74, 8.08], [-4.51, 8.65, 8.99], [-4.5, 13.4, 9.66], [-4.51, 10.95, 9.92], [-6.3, 14.97, 9.95], [-4.5, 8.56, 11.44], [-6.32, 12.61, 11.5], [-6.31, 10.2, 11.62], [-6.31, 14.99, 12.32], [-4.51, 12.91, 13.09], [-4.47, 9.55, 13.8], [-8.15, 7.19, 13.86], [-6.29, 11.2, 13.96], [-4.61, 13.12, 15.43], [-6.32, 8.75, 15.49], [-6.39, 14.62, 15.95], [-6.22, 11.17, 16.39], [-4.41, 9.25, 17.07], [-6.93, 5.48, 18.52], [-4.22, 11.59, 17.62], [-5.6, 14.15, 18.18], [-4.51, 4.35, 7.52], [-2.71, 8.37, 7.55], [-6.31, 5.94, 7.42], [-2.71, 10.74, 8.08], [-0.9, 8.65, 8.99], [-4.5, 5.23, 9.66], [-0.91, 10.95, 9.92], [-6.3, 6.8, 9.95], [-0.9, 8.56, 11.44], [-2.71, 12.61, 11.5], [-2.7, 10.2, 11.62], [-6.31, 6.82, 12.32], [-4.51, 4.74, 13.09], [-0.86, 9.53, 13.82], [-4.51, 7.11, 13.91], [-2.68, 11.17, 13.95], [-4.53, 4.69, 15.5], [-2.65, 8.86, 15.49], [-6.32, 6.38, 15.77], [-2.02, 10.95, 16.7], [-1.35, 8.81, 19.05], [-4.48, 5.41, 17.79], [0.25, 10.2, 18.14], [-5.8, 7.53, 18.1], [-8.12, 12.52, 7.52], [-9.92, 8.37, 7.55], [0.9, 5.94, 7.42], [0.9, 2.58, 8.08], [-8.11, 8.65, 8.99], [-8.11, 13.4, 9.66], [-8.12, 10.95, 9.92], [0.91, 6.8, 9.95], [-8.11, 8.56, 11.44], [0.9, 4.45, 11.5], [-9.91, 10.2, 11.62], [0.9, 6.82, 12.32], [-8.11, 12.91, 13.09], [-8.1, 9.57, 13.77], [2.69, 7.11, 13.91], [0.91, 3.01, 13.95], [-8.15, 12.93, 15.51], [-10.07, 8.78, 15.58], [0.93, 6.47, 15.63], [0.91, 2.97, 16.38], [-8.15, 8.95, 17.04], [-8.04, 13.61, 18.09], [-8.06, 11.22, 17.9], [1.23, 7.45, 17.74], [-0.91, 4.35, 7.52], [0.9, 8.37, 7.55], [-2.71, 5.94, 7.42], [-2.71, 2.58, 8.08], [2.7, 8.65, 8.99], [-0.89, 5.23, 9.66], [-0.91, 2.79, 9.92], [-2.7, 6.8, 9.95], [2.71, 8.56, 11.44], [-2.71, 4.45, 11.5], [0.9, 10.2, 11.62], [-2.7, 6.82, 12.32], [-0.9, 4.74, 13.09], [-0.91, 1.39, 13.76], [-0.88, 7.13, 13.92], [-2.7, 3.07, 13.88], [-0.9, 4.75, 15.5], [0.99, 8.96, 15.41], [-2.73, 6.43, 15.62], [-2.64, 3.21, 16.29], [-0.63, 1.02, 17.75], [-0.91, 6.01, 17.6], [-0.66, 3.47, 18.12], [-2.89, 7.27, 17.87], [-1.51, 1.83, 31.02], [-1.82, 6.62, 30.51], [-0.86, 4.43, 30.22], [0.07, 2.35, 29.33], [-3.12, 5.49, 28.9], [-1.92, 2.77, 28.05], [-1.11, 5.0, 27.59], [0.35, 1.71, 26.93], [-0.59, 3.84, 26.29], [-2.79, 4.72, 25.84], [-1.58, 2.0, 24.94], [-1.8, 6.56, 24.47], [-0.86, 4.41, 23.84], [0.09, 2.27, 23.15], [-3.14, 5.49, 22.71], [-1.92, 2.73, 21.87], [-1.14, 5.0, 21.45], [0.33, 1.75, 20.37], [-0.6, 3.84, 20.27], [-2.72, 4.6, 19.66], [-9.33, 11.36, 31.02], [1.19, 7.99, 30.51], [2.14, 5.79, 30.22], [-7.75, 11.87, 29.33], [-0.12, 6.85, 28.9], [1.08, 4.13, 28.05], [1.9, 6.36, 27.59], [-7.46, 11.23, 26.93], [-8.4, 13.37, 26.29], [0.22, 6.08, 25.84], [1.42, 3.36, 24.94], [1.22, 7.93, 24.47], [2.16, 5.79, 23.85], [-7.71, 11.79, 23.16], [-0.11, 6.84, 22.73], [1.11, 4.09, 21.89], [1.91, 6.44, 21.47], [-7.44, 11.24, 20.54], [-8.38, 13.39, 20.29], [0.35, 5.86, 19.81], [-0.91, 8.64, 31.02], [-4.82, 5.26, 30.51], [-3.87, 3.07, 30.22], [0.67, 9.15, 29.33], [-2.52, 12.29, 28.9], [-1.32, 9.57, 28.05], [-4.11, 3.64, 27.59], [0.95, 8.51, 26.93], [0.01, 10.64, 26.29], [-2.19, 11.52, 25.84], [-0.98, 8.8, 24.94], [-4.8, 5.21, 24.46], [-3.86, 3.06, 23.83], [0.69, 9.06, 23.15], [-2.52, 12.31, 22.7], [-1.32, 9.55, 21.85], [-4.14, 3.71, 21.39], [0.91, 8.5, 20.56], [0.01, 10.68, 20.23], [-2.11, 11.41, 19.59], [-6.92, 5.92, 31.02], [-7.22, 10.71, 30.51], [-6.27, 8.51, 30.22], [-5.34, 6.43, 29.33], [-8.53, 9.57, 28.9], [-7.33, 6.85, 28.05], [-6.52, 9.08, 27.59], [-5.06, 5.79, 26.93], [-6.0, 7.92, 26.29], [-8.2, 8.8, 25.84], [-6.99, 6.08, 24.94], [-7.2, 10.65, 24.46], [-6.27, 8.5, 23.82], [-5.31, 6.35, 23.14], [-8.54, 9.59, 22.69], [-7.32, 6.82, 21.86], [-6.56, 9.15, 21.4], [-5.07, 5.83, 20.48], [-6.02, 7.96, 20.24], [-8.14, 8.63, 19.62], [-3.92, 7.28, 31.02], [-4.22, 12.07, 30.51], [-3.26, 9.87, 30.22], [-2.34, 7.79, 29.33], [-5.53, 10.93, 28.9], [-4.33, 8.21, 28.05], [-3.51, 10.44, 27.59], [-2.06, 7.15, 26.93], [-3.0, 9.28, 26.29], [-5.19, 10.16, 25.84], [-3.99, 7.44, 24.94], [-4.2, 12.01, 24.46], [-3.25, 9.87, 23.83], [-2.3, 7.7, 23.16], [-5.52, 10.94, 22.69], [-4.31, 8.2, 21.87], [-3.52, 10.5, 21.38], [-2.04, 7.08, 20.67], [-2.99, 9.31, 20.21], [-5.11, 9.99, 19.68], [-6.32, 12.72, 31.02], [-10.23, 9.35, 30.51], [-9.27, 7.15, 30.22], [-4.74, 13.23, 29.33], [2.89, 8.21, 28.9], [-6.73, 13.66, 28.05], [-9.52, 7.72, 27.59], [-4.46, 12.59, 26.93], [-5.4, 14.73, 26.29], [3.22, 7.44, 25.84], [-6.39, 12.88, 24.94], [-10.21, 9.29, 24.46], [-9.26, 7.16, 23.83], [-4.71, 13.15, 23.16], [2.88, 8.24, 22.71], [-6.71, 13.64, 21.9], [-9.53, 7.8, 21.4], [-4.49, 12.58, 20.59], [-5.43, 14.75, 20.25], [-7.55, 15.49, 19.74]], "largest_force_eV_per_A": 0.034}, "notes_on_the_results": {"warnings": ["The joined cell has rearranged, moving an atom of Si in PtSi by 1.9 Å, and another search could end elsewhere.", "The crystals have begun to react or mix, and the values include that. These atoms have lost at least half of their shortest bonds to their own crystal, and are bonded to the other: 1 Si of PtSi (from Pt to B)."]}, "run_times": ["structure search with the learned potential PET-MAD and D3 (216 atoms): 396 s on 16 vCPUs (Intel Xeon).", "r²SCAN+rVV10 relaxation of a slab in our DFT code, 7 runs (96 to 216 atoms): 163 to 713 s each on 16 vCPUs (Intel Xeon).", "r²SCAN+rVV10 single point of a slab in our DFT code, 3 runs (216 atoms): 383 to 524 s each on 60 vCPUs (Intel Xeon).", "r²SCAN+rVV10 single point of a slab in our DFT code, 4 runs (96 to 120 atoms): 64 to 206 s each on 16 vCPUs (AMD EPYC, Intel Xeon)."]}